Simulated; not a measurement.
{"formula": "Pa2VO6", "space_group": "Pnnm", "property": "band gap", "method": {"name": "HSE06, without phonons or spin–orbit coupling, but for the values that name the coupling", "program": "dft", "known_error": "In our tests on seven magnetic oxides of Ti or V, HSE06's gap was 0.9 to 2.2 eV wider than the measured one."}, "notes": ["The least direct gap is taken within one spin.", "HSE06 can hold up moments and open a false gap in a compound that is really a metal, as many with one d electron or a mixed valence are.", "That is with the moments along c, and is only an estimate, since a magnet's band edges may be other states in the two methods.", "Coordinates of k are in the reciprocal axes of the conventional cell.", "The remaining notes are on the crystal's structure and ground state.", "Few compounds of Pa have been made, so a missing competing phase is likelier than usual.", "r²SCAN can choose the wrong magnetic order, or give one to a crystal that really has none."], "caution": "The crystal's structure or ground state is in some doubt; see the notes after the results.", "values": {"band_gap_eV": 1.76, "gap_type": "between opposite spins", "valence_top_at": "zone-boundary point k = (0.5, 0.5, 0.5)", "conduction_bottom_at": "Γ", "least_direct_gap_eV": 1.93, "least_direct_gap_at": "zone-boundary point k = (0.5, 0.5, 0.5)", "band_gap_with_spin_orbit_eV": 1.68}, "structure": {"cell": {"a": 5.386, "b": 5.522, "c": 9.074}, "sites": [["Pa", "4e", 0, 0, 0.1943], ["V", "2c", 0, 0.5, 0], ["O", "4g", 0.1773, 0.1664, 0], ["O", "8h", 0.2157, 0.6591, 0.1666]], "relaxed_in": "r²SCAN", "starting_structure": "a calculated one from the Alexandria database"}, "ground_state": {"method": "r²SCAN", "program": "dft", "energy_above_hull_meV_per_atom": 80, "band_gap_eV": 0.6, "band_gap_with_spin_orbit_eV": 0.51, "magnetic_order": "ferromagnetic"}, "notes_on_the_results": {"notes": ["The valence top is in the majority spin, and the conduction bottom in the other.", "The gap with spin–orbit coupling is HSE06's, less the 0.08 eV that the coupling takes from the gap in r²SCAN on this structure.", "The coupling changes the ground state's gap by at most a third, and on average narrows its direct gaps by under a third of the least one, so the bands are taken not to be inverted by it.", "The remaining notes are on the crystal's structure and ground state.", "The crystal lies 80 meV per atom above another structure of this formula, one from our own calculations in space group C2/c."]}, "run_times": {"this_property": ["HSE06 single point with band energies (18 atoms, 32 k-points, bands at 3 k-points, spin-polarised): 3.2 min on 16 vCPUs (Intel Xeon)."]}}